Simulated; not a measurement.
{"property": "capture of carriers at a defect's level", "host": "monoclinic HfO₂", "formula": "HfO2", "space_group": "P2_1/c", "defect": "La on a site of Hf next to Lu on a site of Hf", "symbol": "La_Hf–Lu_Hf", "level": "(+2/+1)", "series": ["Capture at the levels of La_Hf–Lu_Hf in monoclinic HfO₂", "Capture at the (+2/+1) level of La_Hf in monoclinic HfO₂, alone and with a neighbouring defect", "Capture at the (+2/+1) level of Lu_Hf in monoclinic HfO₂, alone and with a neighbouring defect"], "method": "Every value is calculated by DFT, and not measured, in our plane-wave PAW DFT code. Each is under its method's name: the screened hybrid HSE06; DD-r²SCAN, which is r²SCAN with a share of 1/ε∞ = 0.22 of unscreened exact exchange; the middle-range hybrid HISS; or plain r²SCAN, whose gap is too narrow. The cell has 144 sites, on r²SCAN's lattice, with one mean-value k-point and smooth cutoffs centred on 510 eV (HSE06 and HISS) and 540 eV (DD-r²SCAN and r²SCAN). Each charge's start came from a search of many sites, shapes and spins in r²SCAN and HSE06, on an earlier build. HSE06 relaxed those starts. To find two states that a downhill path joins, one charge's structure is then given the other charge and relaxed. Each method relaxed both states at those spins, and followed each along the line through the minima, with closed shells kept unpolarised. Lower electronic states were searched for at both minima's structures, and not at the other points. The points take a looser SCF tolerance than the default, which moved a test's energy by under 0.2 meV. Where the carrier leaves its orbital on the defect, the difference of the two curves is extended as a straight line. Levels have Kumagai and Oba's correction (Phys. Rev. B 89, 195205), and count from that method's own band edges. The ions beyond the cell are added, as a second vibration that a point charge displaces, to the relaxation energies, Huang–Rhys factors, light, barriers and cross-sections. Cross-sections follow Alkauskas, Yan and Van de Walle (Phys. Rev. B 90, 075202), on each method's anharmonic curves. All take HSE06's electron–phonon coupling with the bands within 26 meV of the edge, uncorrected for the cell's charge, and a point charge's Sommerfeld factor at HSE06's harmonic mean mass. That analysis is by our own code. There is no spin–orbit coupling, dispersion term, vibrational entropy or narrowing of the gap by vibrations.", "lab_check": {"result": "This kind missed most of the marks that were set before it was compared with measurements. Only its levels passed. The figures are HSE06's, mostly for Si, Ge and GaN, and no gate oxide or silicon nitride was checked.", "levels": "Passed in HSE06 and DD-r²SCAN, and missed in the other two. 55 of 57 were found, and missed by 0.13 eV on average (10% of the gap), and by up to 0.67. DD-r²SCAN's missed by 0.13, HISS's by 0.18 and r²SCAN's by 0.28. Differences within a host missed by 0.14 eV, which is 90% of their mean size, though those over 0.2 eV had the right sign in 93% of pairs. The only three in oxides (Ga₂O₃ and ZnO) were all about 0.4 eV too shallow (34 to 71% of their depth). HSE06's gaps of GaN and AlN are 8% too narrow, and the other hybrids' 5 to 16% too wide. Oxides' gaps may be further off.", "relaxation_energies": "Missed. 20 were too large by 0.17 eV on average (53% of the measured mean), as an offset and not a factor, and the other hybrids' were larger still. In GaN about 0.07 eV of that comes from how the measured ones are defined. Changes within a host were good to 28%, and those over 0.1 eV had the right sign in 96% of pairs. Ten phonon energies were 37% too low, largely as they leave out the ions beyond the cell.", "light": "Missed. All 16 energies were too low, by 0.45 eV on average (17%; DD-r²SCAN's missed by 12% and HISS's by 11%) and by up to 1.3 in ZnO, though changes over 0.2 eV within a host all had the right sign. Ten widths in GaN were within 11% on average, but their order was unreliable.", "cross_sections": "Missed badly. 30 of 44 got a value. The 16 that release under three times their relaxation energy were off by a median factor of 10, and by up to 10⁵. The other 14 were off by a median factor of about 6,000, and by up to 10¹⁰ or more, nearly all too low, as were all 7 at attractive centres.", "barriers": "Missed. The cross-sections' own had a value for only 11, which missed by 0.02 eV on average, or as much as their size. Of the 16 classical barriers on the curves, 8 were under 0.1 eV, and the rest were 0.12 to 2.3 eV. So a high barrier or a small cross-section here doesn't show that the real capture is slow."}, "known_error": "A random sample, of 69 levels of 25 defects, was repeated in HSE06 in a cell about twice as large, at one k-point. In gaps over 2 eV the levels moved by 0.3% of the gap on average, the relaxation energies by 1.5% of their mean and the barriers by 5% of theirs. In narrower gaps those were 1.3%, 7% and 27%, the last mostly in a few cases. Cross-sections typically moved under twofold, but at worst by over 10⁵ (in Ge). By the later, fuller set of those repeats, about one in nine distances between the minima, and one in seven Huang–Rhys factors, moved by 10% or more. Searching 26 crossings in all coordinates changed their barriers by about 20% of their mean, and lowered 5 by over 0.1 eV. In a small cell, VASP's HSE06 repeated 172 sums of the two relaxation energies to 0.3% of their mean in the wider gaps, and to 0.5% in the narrower. In one more it ended in another electronic state, and was 55% higher. A barrier that rests on an extended curve is rough. Searching 61 defects again, with three times the random moves, found a lower state at 7 of their 183 stable charges (4%).", "definitions": "Q is the mass-weighted distance along the straight line from the higher charge's minimum (x = 0) to the lower's (x = 1). A charge's relaxation energy is its energy at the other's structure above its own minimum. Its phonon energy is from the cell's curvature along Q about that minimum, and its Huang–Rhys factor counts the phonons in its relaxation. A barrier on the curves is the least classical energy at which the two states meet, with the carrier at its band's edge. Tunnelling or a crossing off the line can make a real activation energy far lower, and a repulsive centre's field adds to it. Marcus's is (released − λ)²/4λ, for the mean relaxation energy λ, where the two are within twofold. A capture is inverted if it releases more than the final charge's relaxation energy. Light's energies are vertical ones, between the level and that band's edge. They're given where they lie in the gap and both charges keep the carrier on the defect, and don't show that it glows. A width is at half height, for a Gaussian. It takes one vibration along the line for all those in the cell, and so is narrower than they would give wherever soft and stiff ones both take part. A cross-section is for direct capture by many phonons alone, into one final structure, and is the coefficient over √(3kT/m), with the density-of-states mass. It leaves out capture through excited or hydrogen-like states, other vibrations, Auger capture and light, so a real one can be far larger. The carrier is taken to be in its band, though many oxides trap holes by themselves. A host's atom between the sites, with an empty site beside it, has sometimes just swung aside by about 1 Å, with its bonds whole. A small v is a vacancy.", "notes_with_values_in_HSE06_unless_they_name_another_method": ["In this host HSE06 traps a hole with no defect, about 0.11 eV from its band's edge. So a defect binds one only by as much as its level is deeper than that.", "Some of these results are doubtful; see the notes after them."], "band_gap_eV": {"HSE06": 5.72, "DD-r²SCAN": 6.58, "HISS": 6.58, "r²SCAN": 4.59}, "level_above_valence_band_eV": {"HSE06": 0.23, "DD-r²SCAN": 0.68, "HISS": 0.68, "r²SCAN": -0.09}, "distance_between_the_minima_u½Å": {"HSE06": 3.28, "DD-r²SCAN": 3.44, "HISS": 3.59, "r²SCAN": 2.33}, "longest_move_of_an_atom_Å": {"HSE06": 0.26, "DD-r²SCAN": 0.16, "HISS": 0.15, "r²SCAN": 0.19}, "part_of_each_relaxation_energy_from_ions_beyond_the_cell_eV": 0.28, "states": [{"charge": 2, "net_spin_μB": 2, "structure_in_HSE06": "One La lies on a 7-fold site of Hf, with 7 O at 2.24 to 2.52 Å. One Lu lies on a 7-fold site of Hf, with 7 O at 2.11 to 2.34 Å. Those two atoms are 3.51 Å apart. Of the host's other atoms, these have drawn together: O–O from 2.79 to 1.45 Å. Of the host's other atoms, these have drawn apart: Hf–O from 2.14 to 3.21 Å.", "relaxation_is_a_rough_one_from_an_extended_curve_in": "HSE06, DD-r²SCAN, HISS and r²SCAN", "relaxation_energy_eV": {"HSE06": 1.09, "DD-r²SCAN": 1.2, "HISS": 1.28, "r²SCAN": 0.59}, "phonon_energy_meV": {"HSE06": 26, "DD-r²SCAN": 26, "HISS": 26, "r²SCAN": 23}, "Huang_Rhys_factor": {"HSE06": 34.0, "DD-r²SCAN": 39.0, "HISS": 41.0, "r²SCAN": 17.0}}, {"charge": 1, "net_spin_μB": 1, "structure_in_HSE06": "One La lies on a 7-fold site of Hf, with 7 O at 2.25 to 2.45 Å. One Lu lies on a 7-fold site of Hf, with 7 O at 2.10 to 2.35 Å. Those two atoms are 3.52 Å apart. Of the host's other atoms, these have drawn together: O–O from 2.79 to 1.45 Å. Of the host's other atoms, these have drawn apart: Hf–O from 2.14 to 3.21 Å.", "relaxation_energy_eV": {"HSE06": 1.44, "DD-r²SCAN": 1.39, "HISS": 1.47, "r²SCAN": 0.76}, "phonon_energy_meV": {"HSE06": 29, "DD-r²SCAN": 28, "HISS": 28, "r²SCAN": 31}, "Huang_Rhys_factor": {"HSE06": 43.0, "DD-r²SCAN": 43.0, "HISS": 45.0, "r²SCAN": 19.0}}], "electron_capture": {"reaction": "La_Hf–Lu_Hf(+2) + e⁻ → La_Hf–Lu_Hf(+1)", "centre": "attractive", "energy_released_eV": {"HSE06": 5.49, "DD-r²SCAN": 5.9, "HISS": 5.89, "r²SCAN": 4.67}, "barrier_rests_on_an_extended_curve_in": "HSE06, DD-r²SCAN, HISS and r²SCAN", "barrier_on_the_curves_eV": {"HSE06": "over 2.5", "DD-r²SCAN": "over 2.5", "HISS": "over 2.5", "r²SCAN": "over 2.5"}, "Marcus's_barrier_eV": {"HSE06": "over 2.5", "DD-r²SCAN": "over 2.5", "HISS": "over 2.5", "r²SCAN": "over 2.5"}, "emitted_light_eV": {"HSE06": 4.05, "DD-r²SCAN": 4.51, "HISS": 4.42, "r²SCAN": 3.92}, "its_width_at_0_K_eV": {"HSE06": 0.6, "DD-r²SCAN": 0.56, "HISS": 0.56, "r²SCAN": 0.42}, "doubts_on_the_cross_section": "In HSE06 the capture releases over three times its relaxation energy, where one vibration gives far too little, and other routes usually take over. An attractive centre often captures much faster through its hydrogen-like states.", "direct_multiphonon_cross_section_at_300_K_cm²": {"HSE06": "under 1e-24", "DD-r²SCAN": "under 1e-24", "HISS": "under 1e-24"}, "in_HSE06": {"coupling_eV_per_u½Å": 0.01, "coupling_taken_at": "La_Hf–Lu_Hf(+2)", "Sommerfeld_factor_at_300_K": 21.0}}, "hole_capture": {"reaction": "La_Hf–Lu_Hf(+1) + h⁺ → La_Hf–Lu_Hf(+2)", "centre": "repulsive", "energy_released_eV": {"HSE06": 0.23, "DD-r²SCAN": 0.68, "HISS": 0.68, "r²SCAN": -0.09}, "barrier_rests_on_an_extended_curve_in": "HSE06, DD-r²SCAN, HISS and r²SCAN", "barrier_on_the_curves_eV": {"DD-r²SCAN": 0.06, "HISS": 0.08}, "Marcus's_barrier_eV": {"HSE06": 0.21, "DD-r²SCAN": 0.07, "HISS": 0.09, "r²SCAN": 0.22}, "absorbed_light_that_frees_the_carrier_eV": {"HSE06": 1.67, "DD-r²SCAN": 2.07, "HISS": 2.15, "r²SCAN": 0.67}, "direct_multiphonon_cross_section_at_300_K_cm²": {"HSE06": 2.4e-19, "DD-r²SCAN": 3.1e-17, "HISS": 1.6e-17}, "its_range_among_the_hybrids_in_decades": 2.1, "in_HSE06": {"coupling_eV_per_u½Å": 0.07, "coupling_taken_at": "La_Hf–Lu_Hf(+2)", "Sommerfeld_factor_at_300_K": 0.0014, "coefficient_at_300_K_cm³_per_s": 1.6e-12, "cross_section_cm²": {"150 K": 8.3e-22, "450 K": 3.1e-18}, "its_activation_energy_near_300_K_eV": 0.18}}, "agreement_between_methods": {"the_level_lies": {"in the gap's lower half": "HSE06, DD-r²SCAN and HISS", "outside the gap": "r²SCAN"}, "the_lower_barrier_on_the_curves_is": {"the hole's": "HSE06, DD-r²SCAN, HISS and r²SCAN"}, "the_electron's_capture_is": {"inverted": "HSE06, DD-r²SCAN, HISS and r²SCAN"}, "the_hole's_capture_is": {"not inverted": "HSE06, DD-r²SCAN, HISS and r²SCAN"}, "range_of_λ_among_the_hybrids_as_percent_of_its_mean": 8}, "atoms_in_HSE06": {"orbital_that_takes_the_carrier": "By Löwdin's projections at x = 0.5 and one k-point, which can make like atoms differ, it has 43% on O15 (mostly p) and 27% on O12 (mostly p), and 12% on the half of the atoms that is furthest from the defect.", "bonds_and_near_distances_that_change_most_Å_from_+2_to_+1": ["O12–O15 2.31 → 2.71", "O12–La1 2.520 → 2.381", "O15–Hf3 2.153 → 2.044", "O16–Hf1 2.141 → 2.234", "O17–Hf3 2.153 → 2.241", "Hf2–O15 2.131 → 2.043", "Hf2–O14 2.083 → 2.153"], "columns": "atom | place at x = 0, in Å from the defect's middle | move to x = 1, in Å | moments at x = 0 and 1, in μB | Bader charges likewise", "nearest_atoms": ["La1 | 1.12 1.34 0.19 | 0.01 0.00 -0.02 | 0.06 0.04 | 2.21 2.20", "Lu1 | -1.12 -1.34 -0.19 | 0.00 0.00 0.00 | 0.00 0.00 | 2.23 2.22", "O1 | -2.98 -2.25 -0.55 | -0.03 0.05 0.03 | 0.00 0.00 | -1.37 -1.37", "O2 | -0.41 -2.72 1.28 | 0.00 0.01 0.01 | 0.00 0.00 | -1.40 -1.40", "O3 | -2.30 0.49 -0.48 | 0.01 0.01 -0.01 | 0.00 0.00 | -0.74 -0.75", "O4 | 0.02 -2.75 -1.43 | -0.01 -0.01 0.01 | 0.00 0.00 | -1.40 -1.40", "O5 | 0.28 -0.11 -1.42 | -0.02 -0.02 -0.03 | 0.01 0.00 | -1.39 -1.40", "O6 | 2.27 3.14 -0.48 | 0.01 0.00 -0.04 | 0.00 0.00 | -1.34 -1.34", "O7 | -0.28 -0.14 1.52 | 0.00 -0.01 -0.01 | 0.00 0.00 | -1.40 -1.40", "O8 | -2.25 -0.07 -1.81 | -0.01 0.01 -0.01 | 0.00 0.00 | -0.76 -0.76", "O9 | 3.25 0.41 0.62 | 0.02 0.00 -0.03 | 0.49 0.48 | -1.04 -1.05", "O10 | -0.56 2.67 1.31 | -0.03 -0.03 -0.01 | 0.01 0.01 | -1.39 -1.39", "O11 | -0.10 2.62 -1.47 | 0.00 0.01 -0.02 | 0.01 0.01 | -1.39 -1.39", "O12 | 1.84 2.16 2.46 | 0.03 0.00 -0.18 | 0.35 0.01 | -1.14 -1.35", "Hf1 | 0.59 3.75 2.84 | 0.07 -0.09 0.03 | -0.01 0.00 | 2.77 2.77", "O13 | 1.89 5.48 5.76 | 0.05 0.12 -0.02 | 0.02 0.00 | -1.36 -1.36", "O14 | 4.71 5.16 4.05 | -0.01 -0.01 0.00 | 0.00 0.00 | -1.40 -1.41", "O15 | 1.49 2.89 4.63 | -0.12 0.15 0.17 | 0.54 0.00 | -1.01 -1.36", "Hf2 | 3.19 4.11 5.02 | -0.09 -0.02 0.02 | 0.01 0.00 | 2.77 2.77", "O16 | -0.46 5.17 4.05 | -0.01 0.02 -0.01 | 0.00 0.00 | -1.40 -1.41", "Hf3 | 0.17 1.43 5.50 | 0.05 0.07 -0.01 | 0.01 0.00 | 2.78 2.77", "O17 | -0.87 -0.05 6.67 | -0.01 -0.01 0.00 | 0.00 0.00 | -1.40 -1.40", "O18 | 0.98 2.21 7.27 | -0.06 -0.09 0.11 | 0.03 0.00 | -1.35 -1.36"]}, "curves_in_HSE06": {"columns": "x | Q in u½Å | the cell's energy in eV above its own minimum, of La_Hf–Lu_Hf(+2) | of La_Hf–Lu_Hf(+1). Brackets mark a point that the curve leaves out, as one charge's electrons are changing their state there or before it, and a dash one that wasn't obtained.", "points": ["-1.46 | -4.80 | 2.635 | –", "-1.12 | -3.68 | 1.431 | –", "-0.77 | -2.53 | 0.627 | –", "-0.42 | -1.38 | 0.172 | (1.628)", "0.00 | 0.00 | 0.000 | 1.161", "0.25 | 0.82 | 0.052 | 0.643", "0.50 | 1.64 | 0.187 | 0.281", "0.75 | 2.46 | (0.339) | 0.069", "1.00 | 3.28 | (0.368) | 0.000", "1.35 | 4.45 | (0.495) | 0.134", "1.75 | 5.75 | (0.928) | 0.593", "2.16 | 7.11 | (1.699) | 1.393", "2.60 | 8.55 | (2.866) | 2.594"]}, "host_crystal": {"primitive_cell_Å": ["5.1136 0.0000 -0.0068", "0.0000 5.1816 0.0000", "-0.8647 0.0000 5.2237"], "supercell_matrix": [[-1, 2, -1], [1, 2, 1], [2, -1, -1]], "nearest_image_Å": 12.4, "means_over_directions_in_r²SCAN": {"optical_permittivity": 4.55, "static_permittivity": 17.6, "mean_longitudinal_optical_phonon_meV": 83}, "masses_of_one_band_and_valley_in_HSE06": {"electron": {"density_of_states": 1.6, "harmonic_mean": 1.3}, "hole": {"density_of_states": 3.1, "harmonic_mean": 2.7}}}, "notes_on_the_results": {"notes_with_values_in_HSE06_unless_they_name_another_method": ["The search for starts, in HSE06 or r²SCAN, met a state a little under its own lowest La_Hf–Lu_Hf(+2), at this charge or another, in which the host had rearranged further or another defect had formed. That state wasn't taken as a start.", "In r²SCAN an atom ended over 0.25 Å from its start, so the values are for another structure than HSE06's.", "In r²SCAN the level lies outside the gap, so one of the two charges would give up its carrier to a band.", "With no defect, this host traps two holes in HSE06 as an O–O bond, and this level is little deeper than that, if at all. "]}, "run_times": ["HSE06 relaxation and search for lower electronic states in our DFT code, 3 runs (144 atoms): 42 to 52 s each on one H100.", "HSE06 in our DFT code: both charges' relaxations, the points of both curves, and the searches for lower electronic states (144 atoms): 324 s on one H100.", "HSE06 relaxation of the perfect supercell, and band edges in the primitive cell, in our DFT code (144 atoms): 19 s on one H200.", "HSE06 electron–phonon couplings with the band edges in our DFT code (144 atoms): 109 s on one H100.", "DD-r²SCAN in our DFT code: both charges' relaxations, the points of both curves, and the searches for lower electronic states (144 atoms): 430 s on one H100.", "DD-r²SCAN relaxation of the perfect supercell, and band edges in the primitive cell, in our DFT code (144 atoms): 17 s on one H200.", "HISS in our DFT code: both charges' relaxations, the points of both curves, and the searches for lower electronic states (144 atoms): 471 s on one H100.", "HISS relaxation of the perfect supercell, and band edges in the primitive cell, in our DFT code (144 atoms): 49 s on one H200.", "r²SCAN in our DFT code: both charges' relaxations, the points of both curves, and the searches for lower electronic states (144 atoms): 2,836 s on 32 vCPUs (AMD EPYC 9755).", "r²SCAN relaxation of the perfect supercell, and band edges in the primitive cell, in our DFT code (144 atoms): 20 s on 32 vCPUs (AMD EPYC)."]}